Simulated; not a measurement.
{"formula": "LuB2", "space_group": "P6/mmm", "property": "relaxed structure and ground state", "method": {"name": "PBE", "program": "dft", "in_general": "The crystal is relaxed with density functional theory in a plane-wave PAW code, using PBE, a GGA functional, with spin. DFT starts from a learned potential's guess (PET-MAD or PET-OMat) where that lies near the starting structure, and from the starting structure too where the guess goes far. A few collinear magnetic orders are tried wherever a moment survives, and the relaxation keeps the starting symmetry unless such an order lowers it. All this is at 0 K, for perfectly ordered crystals, without zero-point energy, spin–orbit coupling, a Hubbard U or long-range dispersion forces."}, "structure": {"cell": {"a": 3.234, "c": 3.698}, "sites": [["Lu", "1a", 0, 0, 0], ["B", "2d", "1/3", "2/3", 0.5]], "relaxed_in": "PBE", "starting_structure": "a measured one from the Crystallography Open Database", "before_relaxation": {"space_group": "P6/mmm", "cell": {"a": 3.244, "c": 3.706}, "sites": [["Lu", "1a", 0, 0, 0], ["B", "2d", "1/3", "2/3", 0.5]]}}, "values": {"volume_Å3_per_atom": 11.16, "density_g_per_cm3": 9.75, "formation_energy_eV_per_atom": -0.686, "band_gap_eV": 0.0, "magnetic_order": "none"}, "measured": ["Measured at an unlisted temperature: a = 3.244 Å and c = 3.706 Å (High Temperatures-High Pressures 22, 453, 1990; COD 1510749). The relaxed volume is 0.8% smaller."], "notes_on_the_results": {"notes": ["Relaxed LuB₂: space group P6/mmm, 3 atoms in the primitive cell, 11.16 Å³ per atom, 9.75 g/cm³", "Neighbours: Lu has 12 B at 2.63 Å and 6 Lu at 3.23 Å. B has 3 B at 1.87 Å and 6 Lu at 2.63 Å.", "Formation energy: −0.686 eV per atom, from hcp Lu (space group P6_3/mmc) and α-rhombohedral B (space group R-3m).", "Magnetism: no moments. No lower state came from starting with parallel spins.", "Band gap (PBE): none, so it is a metal. The density of states at the Fermi level, averaged over about 0.1 eV, is 0.29 per eV per atom."]}, "run_times": {"this_calculation": ["PBE single point, 4 runs (3 atoms): from 3 s (294 k-points, spin-polarised) to 4 s (1,210 k-points, spin-polarised, light settings) on 4 vCPUs (AMD EPYC), summing to 13 s.", "PBE relaxation, 2 runs (3 atoms, 5 steps): 4 s (1,440 k-points) and 8 s (7,938 k-points) on 4 vCPUs (AMD EPYC).", "PBE single point with band energies (3 atoms, 1,584 k-points, bands at 448 k-points): 5 s on 4 vCPUs (AMD EPYC).", "Together these used 2.0 vCPU-minutes."]}}